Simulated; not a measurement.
{"formula": "MgMn2WO6", "space_group": "P2_1/c", "property": "phonon spectrum", "method": {"name": "harmonic phonons by finite displacements in r²SCAN+U", "program": "The DFT code for the forces and phonopy 4.13 for the interpolation, with our own scripts for the force constants and sums", "known_error": "In our tests of r²SCAN on magnetic insulators, mostly with a U, the highest optical frequency at Γ, without any longitudinal shift, was typically 1% from the measured one and at worst 35% (17 crystals), and the entropy, which lacks the spins' part, up to 22% too low (4)."}, "notes": ["The force constants are from frozen waves at 8 distinct wavevectors, on a superlattice that is at least 10 Å across.", "The LO–TO splitting is from Born charges and ε∞ found by perturbation theory with PBEsol+U, on the crystal as relaxed in PBEsol+U, with a U of 3.9 eV on Mn and 6.2 eV on W, so the longitudinal modes and the highest frequency are less sure than the rest.", "The sums over the modes are given whether or not the crystal survives to each temperature, and leave out anharmonicity, thermal expansion and the spins' part.", "An instability between the calculated wavevectors could be missed, as could a weak one to a uniform strain.", "The Debye temperature is that of a Debye spectrum with the same mean frequency, and can lie far from the usual one, which rests on the sound waves.", "The dispersion's lines are in the reciprocal axes of the conventional cell, and run from Γ up to the wave that doubles the primitive cell. A point with * is interpolated, which is least sure for the lowest branches, and can make a real mode imaginary. At ζ = 0 the longitudinal modes have their shift for that direction.", "Wavevectors q are in the reciprocal axes of the conventional cell.", "The values leave out spin–orbit coupling.", "The remaining notes are on the crystal's structure and ground state.", "In our tests on oxides of divalent Mn or Ni, the gap in r²SCAN with a U was mostly too narrow, by up to 1.8 eV.", "With spin–orbit coupling a gap in r²SCAN+U is usually too narrow, so it needn't be nearer the real one than the gap without.", "r²SCAN+U can choose the wrong magnetic order, or give one to a crystal that really has none."], "values": {"has_imaginary_modes": false, "highest_frequency_cm-1": 816, "optical_frequencies_at_gamma_cm-1": [49, 64, 94, 112, 114, 131, 134, 147, 147, 156, 162, 171, 178, 178, 203, 203, 219, 238, 246, 247, 248, 248, 257, 259, 295, 299, 308, 310, 318, 324, 333, 340, 367, 374, 379, 411, 416, 423, 426, 451, 461, 478, 478, 481, 500, 556, 576, 582, 599, 604, 606, 622, 624, 655, 679, 806, 811], "frequencies_at_zone_boundary_cm-1": {"q = (1/2, 1/2, 1/2)": [50, 50, 75, 75, 118, 118, 120, 120, 123, 123, 135, 135, 148, 148, 175, 175, 203, 203, 212, 212, 236, 236, 243, 243, 267, 267, 289, 289, 313, 313, 314, 314, 335, 335, 378, 378, 405, 405, 406, 406, 428, 428, 449, 449, 481, 481, 491, 491, 580, 580, 604, 604, 608, 608, 658, 658, 700, 700, 804, 804], "q = (1/2, 0, 0)": [56, 69, 76, 96, 96, 103, 103, 104, 123, 139, 142, 150, 159, 164, 181, 181, 187, 193, 199, 206, 225, 228, 248, 249, 264, 280, 281, 293, 305, 319, 331, 340, 347, 355, 357, 361, 362, 388, 388, 394, 428, 436, 444, 457, 468, 472, 516, 519, 541, 565, 569, 580, 611, 634, 639, 640, 716, 732, 812, 816], "q = (0, 0, 1/2)": [62, 62, 67, 67, 93, 93, 114, 114, 128, 128, 138, 138, 166, 166, 181, 181, 181, 181, 223, 223, 231, 231, 260, 260, 265, 265, 273, 273, 308, 308, 323, 323, 345, 345, 364, 364, 390, 390, 397, 397, 447, 447, 466, 466, 482, 482, 490, 490, 580, 580, 594, 594, 616, 616, 627, 627, 709, 709, 809, 809], "q = (0, 1/2, 0)": [66, 66, 76, 76, 93, 93, 118, 118, 133, 133, 154, 154, 157, 157, 176, 176, 190, 190, 222, 222, 231, 231, 251, 251, 278, 278, 308, 308, 315, 315, 336, 336, 342, 342, 363, 363, 374, 374, 394, 394, 428, 428, 454, 454, 477, 477, 503, 503, 571, 571, 586, 586, 603, 603, 655, 655, 723, 723, 809, 809], "q = (0, 1/2, 1/2)": [69, 69, 83, 83, 100, 100, 100, 100, 129, 129, 159, 159, 160, 160, 182, 182, 191, 191, 214, 214, 245, 245, 247, 247, 279, 279, 301, 301, 325, 325, 336, 336, 343, 343, 359, 359, 364, 364, 389, 389, 440, 440, 447, 447, 468, 468, 517, 517, 543, 543, 587, 587, 608, 608, 657, 657, 725, 725, 810, 810], "q = (1/2, 1/2, 0)": [79, 79, 88, 88, 93, 93, 115, 115, 130, 130, 146, 146, 160, 160, 179, 179, 183, 183, 201, 201, 233, 233, 254, 254, 279, 279, 299, 299, 310, 310, 325, 325, 358, 358, 370, 370, 393, 393, 399, 399, 432, 432, 446, 446, 478, 478, 487, 487, 571, 571, 596, 596, 630, 630, 647, 647, 704, 704, 806, 806], "q = (1/2, 0, 1/2)": [80, 80, 81, 81, 90, 90, 105, 105, 130, 130, 144, 144, 176, 176, 187, 187, 192, 192, 194, 194, 238, 238, 243, 243, 260, 260, 290, 290, 310, 310, 322, 322, 345, 345, 370, 370, 378, 378, 400, 400, 430, 430, 452, 452, 484, 484, 492, 492, 564, 564, 598, 598, 615, 615, 632, 632, 723, 723, 813, 813]}, "dispersion_cm-1": {"(ζ, 0, 0)": {"ζ = 0": [0, 0, 0, 62, 64, 112, 114, 123, 131, 135, 147, 147, 162, 163, 171, 178, 184, 203, 203, 219, 239, 246, 247, 248, 257, 259, 286, 296, 301, 308, 310, 324, 327, 333, 340, 371, 374, 410, 416, 423, 426, 449, 461, 475, 478, 478, 481, 500, 576, 582, 589, 604, 606, 614, 622, 655, 679, 725, 806, 811], "ζ = 1/4*": [44, 64, 67, 84, 89, 97, 112, 115, 127, 127, 131, 155, 158, 167, 171, 183, 183, 189, 208, 218, 230, 235, 246, 255, 265, 277, 283, 297, 303, 317, 320, 325, 333, 340, 355, 364, 378, 391, 398, 404, 438, 442, 453, 457, 468, 490, 495, 502, 560, 578, 582, 594, 616, 625, 627, 634, 712, 728, 812, 813], "ζ = 1/2": [56, 69, 76, 96, 96, 103, 103, 104, 123, 139, 142, 150, 159, 164, 181, 181, 187, 193, 199, 206, 225, 228, 248, 249, 264, 280, 281, 293, 305, 319, 331, 340, 347, 355, 357, 361, 362, 388, 388, 394, 428, 436, 444, 457, 468, 472, 516, 519, 541, 565, 569, 580, 611, 634, 639, 640, 716, 732, 812, 816]}, "(0, ζ, 0)": {"ζ = 0": [0, 0, 0, 49, 66, 94, 112, 115, 131, 135, 147, 147, 156, 162, 171, 178, 190, 203, 208, 219, 238, 247, 248, 248, 250, 257, 280, 295, 299, 310, 318, 321, 333, 338, 348, 367, 379, 411, 416, 417, 426, 451, 461, 463, 478, 481, 483, 500, 556, 582, 599, 603, 606, 622, 624, 653, 679, 739, 806, 811], "ζ = 1/4*": [49, 52, 73, 83, 90, 98, 103, 111, 125, 133, 142, 150, 151, 159, 173, 185, 192, 193, 215, 215, 227, 231, 250, 259, 268, 273, 299, 299, 308, 319, 321, 331, 332, 341, 348, 365, 379, 393, 395, 417, 430, 443, 445, 464, 474, 480, 497, 501, 561, 580, 589, 599, 599, 607, 644, 658, 696, 735, 806, 812], "ζ = 1/2": [66, 66, 76, 76, 93, 93, 118, 118, 133, 133, 154, 154, 157, 157, 176, 176, 190, 190, 222, 222, 231, 231, 251, 251, 278, 278, 308, 308, 315, 315, 336, 336, 342, 342, 363, 363, 374, 374, 394, 394, 428, 428, 454, 454, 477, 477, 503, 503, 571, 571, 586, 586, 603, 603, 655, 655, 723, 723, 809, 809]}, "(0, 0, ζ)": {"ζ = 0": [0, 0, 0, 64, 74, 112, 114, 131, 134, 135, 147, 147, 161, 162, 171, 178, 178, 203, 203, 219, 243, 246, 247, 248, 257, 259, 280, 298, 308, 310, 318, 324, 333, 340, 341, 369, 374, 409, 416, 423, 426, 450, 461, 472, 478, 478, 481, 500, 576, 582, 593, 604, 606, 608, 622, 655, 679, 716, 806, 811], "ζ = 1/4*": [37, 38, 65, 67, 74, 103, 107, 125, 133, 135, 136, 145, 163, 170, 173, 178, 179, 194, 211, 221, 235, 242, 248, 256, 261, 263, 278, 289, 307, 313, 314, 330, 337, 344, 345, 370, 377, 401, 408, 410, 439, 446, 463, 475, 477, 480, 482, 497, 577, 583, 591, 601, 609, 614, 621, 643, 693, 715, 807, 811], "ζ = 1/2": [62, 62, 67, 67, 93, 93, 114, 114, 128, 128, 138, 138, 166, 166, 181, 181, 181, 181, 223, 223, 231, 231, 260, 260, 265, 265, 273, 273, 308, 308, 323, 323, 345, 345, 364, 364, 390, 390, 397, 397, 447, 447, 466, 466, 482, 482, 490, 490, 580, 580, 594, 594, 616, 616, 627, 627, 709, 709, 809, 809]}}, "density_of_states": {"bin_width_cm-1": 50, "percent_of_modes": [0, 9, 10, 11, 8, 8, 10, 9, 6, 8, 1, 6, 6, 1, 3, 0, 3]}, "mean_frequency_cm-1": 345, "mean_frequency_by_element_cm-1": {"Mg": 325, "Mn": 171, "W": 183, "O": 433}, "debye_temperature_of_the_mean_frequency_K": 662, "widest_gap_cm-1": 55, "branch_groups": [{"branches": 48, "range_cm-1": [0, 519], "kinetic_energy_percent": {"O": 51, "Mn": 25, "Mg": 12, "W": 12}}, {"branches": 8, "range_cm-1": [541, 659], "kinetic_energy_percent": {"O": 96}}, {"branches": 2, "range_cm-1": [679, 749], "kinetic_energy_percent": {"O": 93}}, {"branches": 2, "range_cm-1": [804, 816], "kinetic_energy_percent": {"O": 99}}], "zero_point_energy_meV_per_atom": 64.2, "vibrational_free_energy_meV_per_atom": {"50 K": 64, "100 K": 62, "200 K": 53, "298 K": 35, "600 K": -54, "1000 K": -229}, "vibrational_entropy_J_per_K_mol_atoms": {"50 K": 1.4, "100 K": 5.2, "200 K": 13.4, "298 K": 20.4, "600 K": 35.5, "1000 K": 47.7}, "isochoric_heat_capacity_J_per_K_mol_atoms": {"50 K": 3.2, "100 K": 8.2, "200 K": 15.6, "298 K": 19.4, "600 K": 23.2, "1000 K": 24.3}, "isochoric_specific_heat_at_298_K_J_per_g_K": 0.468, "mean_on_site_force_constant_N_per_m": {"Mg": 163, "Mn": 121, "W": 584, "O": 211}, "rms_displacement_along_one_axis_at_298_K_Å": {"Mg": 0.073, "Mn": 0.095, "W": 0.061, "O": 0.087}, "rms_displacement_along_one_axis_at_0_K_Å": {"Mg": 0.049, "Mn": 0.048, "W": 0.028, "O": 0.057}, "rms_displacement_by_axis_at_298_K_Å": {"Mg": {"a": 0.073, "b": 0.069, "c": 0.078}, "Mn": {"a": 0.092, "b": 0.086, "c": 0.101}, "W": {"a": 0.062, "b": 0.06, "c": 0.061}, "O": {"a": 0.085, "b": 0.085, "c": 0.089}}}, "structure": {"cell": {"a": 5.212, "b": 5.395, "c": 9.237, "beta": 124.37}, "sites": [["Mg", "2a", 0, 0, 0], ["Mn", "4e", 0.2578, 0.0499, 0.7472], ["W", "2d", 0.5, 0, 0.5], ["O", "4e", 0.1433, 0.0559, 0.2618], ["O", "4e", 0.2521, 0.6816, 0.0563], ["O", "4e", 0.3963, 0.2011, 0.0692]], "relaxed_in": "r²SCAN+U (U = 1.7 eV on Mn and 3 eV on W)", "starting_structure": "a calculated one from the Open Quantum Materials Database"}, "ground_state": {"method": "r²SCAN+U", "program": "dft", "energy_above_hull_meV_per_atom": 22, "magnetic_order": "antiferromagnetic"}, "notes_on_the_results": {"notes": ["The optical frequencies at Γ are without the shift of the longitudinal modes, which takes none above the highest.", "The zone's boundary is listed only where a wave doubles the cell. The softest mode there has 51% of its kinetic energy on Mn, 32% on W and 17% on O. Mn moves furthest.", "The forces are those of its calculated antiferromagnetic order at 0 K."]}, "run_times": {"this_property": ["r²SCAN+U single point, 146 runs (spin-polarised): from 16 s (20 atoms, 96 k-points) to 1.9 min (40 atoms, 48 k-points) on 16 vCPUs, summing to 2.6 h.", "PBEsol+U single point (20 atoms, 48 k-points, spin-polarised): 21 s on 4 vCPUs (Intel Xeon).", "PBEsol+U single point (20 atoms, 200 k-points, spin-polarised): 31 s on 16 vCPUs (Intel Xeon).", "PBEsol+U relaxation (20 atoms, 48 k-points, spin-polarised, 5 steps): 16 s on 16 vCPUs (Intel Xeon).", "PBEsol+U single point with band energies, 3 runs (20 atoms, 200 k-points, spin-polarised): from 31 s (bands at 60 k-points) to 41 s (bands at 104 k-points) on 16 vCPUs (Intel Xeon), summing to 1.9 min.", "PBEsol+U DFPT permittivity and Born charges with their ground state (20 atoms, 72 k-points, further k-points of its own for the field's response, spin-polarised): 89 s on 16 vCPUs (AMD EPYC).", "phonopy, phonon spectrum and thermal properties from given force constants (20 atoms): 6 s on 4 vCPUs (AMD EPYC).", "phonopy, phonon density of states from given force constants (20 atoms): 4 s on 4 vCPUs (AMD EPYC).", "phonopy, phonon dispersion from given force constants (20 atoms): 2 s on 4 vCPUs (AMD EPYC).", "Together these used 43 vCPU-hours."]}}